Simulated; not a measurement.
{"formula": "Rb2NiP2", "space_group": "Cmcm", "property": "spin–orbit splittings at the band edges", "method": {"name": "r²SCAN with spin–orbit coupling", "program": "dft", "known_error": "In our tests on 11 semiconductors with no atom heavier than tellurium, r²SCAN's split-off energies were typically 5% under the measured ones (in Carrier and Wei, arXiv:cond-mat/0403409), while its gaps are usually too narrow, and its spin splittings have had only one test against measurement (Sakano et al., arXiv:1205.3005)."}, "notes": ["The bands, and so the gap, were made self-consistent with spin–orbit coupling, with no atom moved.", "The crystal has an inversion, which with time reversal keeps every level twofold, so no band's spins are split.", "Coordinates of k are in the reciprocal axes of the conventional cell."], "caution": "The crystal's structure or ground state is in some doubt; see the notes after the results.", "values": {"r²SCAN_gap_without_the_coupling_eV": 0.71, "r²SCAN_gap_with_the_coupling_eV": 0.71, "valence_top_at": "Γ", "conduction_bottom_at": "near k = (0.57, 0.03, 0.29)", "valence_spin_splitting_meV": 0, "valence_spin_splitting_coefficient_α_eV_Å": 0, "conduction_spin_splitting_meV": 0, "conduction_spin_splitting_coefficient_α_eV_Å": 0}, "structure": {"cell": {"a": 6.61, "b": 13.91, "c": 5.695}, "sites": [["Rb", "4c", 0, 0.2131, 0.25], ["Rb", "4c", 0, 0.5896, 0.25], ["Ni", "4a", 0, 0, 0], ["P", "8g", 0.1646, 0.9042, 0.25]], "relaxed_in": "r²SCAN+rVV10", "starting_structure": "a calculated one from the Materials Project"}, "ground_state": {"method": "r²SCAN+rVV10", "program": "dft", "energy_above_hull_meV_per_atom": 0, "magnetic_order": "none"}, "notes_on_the_results": {"notes": ["Without the coupling, neither edge is a threefold level that lies clear of the other bands, so no split-off energy is given.", "The remaining notes are on the crystal's structure and ground state.", "At its size, the gap in r²SCAN+rVV10 is typically 20 to 40% too narrow, by our tests, and can be under half the real one."]}, "run_times": {"this_property": ["r²SCAN single point, 2 runs (10 atoms): 7 s (36 k-points) and 13 s (160 k-points) on 4 vCPUs (AMD EPYC).", "r²SCAN single point with band energies (10 atoms, 96 k-points, bands at 96 k-points): 8 s on 16 vCPUs (AMD EPYC).", "r²SCAN single point with band energies, 2 runs (10 atoms, 96 k-points): 11 s (bands at 25 k-points) and 14 s (bands at 35 k-points) on 4 vCPUs (AMD EPYC).", "r²SCAN+SOC single point with band energies (10 atoms, 75 k-points, with a search for the band edges over many further k-points): 8 s on 16 vCPUs (AMD EPYC).", "Together these used 7.3 vCPU-minutes."]}}